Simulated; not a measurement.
{"formula": "BaCu2O2", "space_group": "I4_1/amd", "property": "surface energy and band edges", "of": {"face": "(1 0 1)", "terminations": ["BaO, with Cu at 0.65 Å beneath it as cut", "O, with 3 Cu at 0.56 Å beneath it as cut"]}, "method": {"name": "r²SCAN on a slab", "program": "dft"}, "notes": ["The cut breaks 9.1 Ba–O (2.63 to 2.87 Å), 3.0 Cu–Cu (2.86 Å) and 3.0 Cu–O (1.83 Å) bonds per nm², for the two new faces together.", "The Cu–Cu pairs were taken for bonds by their distances alone. Here those atoms are at most weakly bonded to each other, so those pairs are better read as contacts.", "The slab's two sides differ, so its energy and stress are their means, and any pair of numbers is in the order of the terminations.", "The slab is bare and stoichiometric. A learned potential (PET-OMat) chose its cut.", "The remaining notes are on the crystal's structure and ground state.", "r²SCAN puts Cu's and Ag's filled d levels too high, so such a compound's gap is typically 0.8 to 1.5 eV too narrow, and can close."], "caution": "Some of these results are doubtful; see the notes after them.", "structure": {"origin_choice": 2, "cell": {"a": 5.729, "c": 10.034}, "sites": [["Ba", "4a", 0, 0.75, 0.125], ["Cu", "8d", 0, 0, 0.5], ["O", "8e", 0, 0.25, 0.1372]], "relaxed_in": "r²SCAN", "starting_structure": "a measured one from the Crystallography Open Database", "slab": {"atoms": 50, "thickness_A": 24.9, "surface_cell": {"a": 5.73, "b": 6.45, "gamma": 116.4}}}, "values": {"mean_surface_energy_J_per_m2": null, "ionisation_energy_eV": null, "electron_affinity_eV": null}, "ground_state": {"method": "r²SCAN", "program": "dft", "energy_above_hull_meV_per_atom": 0, "magnetic_order": "none"}, "notes_on_the_results": {"notes": ["As cut, the slab has an electric field inside, from a polar cut or from charge that passes between its sides, and it wasn't relaxed. Another termination of this face needn't have one. Such a field tilts a slab's levels, and makes its energy depend on its thickness. So its figures are unreliable, and none is given as a value."], "on_the_method": {"known_error": "None applies, since it gives no value."}}, "run_times": {"this_property": ["The learned potential PET-OMat, first guess at the structure, which DFT may not use (10 atoms): 9 s on 4 vCPUs (AMD EPYC).", "The learned potential PET-OMat, screening and relaxations of candidate slabs, 3 runs (at most 128 atoms): from 76 s (1 face) to 12 min (12 faces) on 16 vCPUs, summing to 15 min.", "r²SCAN relaxation in a fixed cell, 6 runs (cell with vacuum): from 3.1 min (60 atoms, 4 k-points, 4 steps) to 9.1 min (100 atoms, 6 k-points, 5 steps) on 16 vCPUs, summing to 30 min.", "r²SCAN single point, 7 runs: from 10 s (10 atoms, 80 k-points) to 4.8 min (60 atoms, 4 k-points, cell with vacuum) on 4 vCPUs (AMD EPYC), summing to 15 min.", "r²SCAN single point, 9 runs: from 27 s (10 atoms, 1,400 k-points) to 13 min (50 atoms, 100 k-points, cell with vacuum) on 16 vCPUs, summing to 28 min.", "r²SCAN single point with band energies, 3 runs (cell with vacuum): from 5.2 min (80 atoms, 9 k-points, bands at 10 k-points) to 14 min (100 atoms, 8 k-points, bands at 17 k-points) on 16 vCPUs, summing to 30 min.", "r²SCAN single point with band energies (10 atoms, 75 k-points, bands at 1 k-point): 4 s on 4 vCPUs (AMD EPYC).", "HSE06 single point, 3 runs: from 13 s (10 atoms, 75 k-points) to 62 min (60 atoms, 4 k-points, cell with vacuum) on 16 vCPUs, summing to 84 min.", "HSE06 single point (60 atoms, 4 k-points, cell with vacuum): 31 min on 32 vCPUs (Intel Xeon).", "Together these used 67 vCPU-hours.", "These runs were for 4 cuts of its faces together."]}}